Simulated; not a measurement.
{"formula": "Gd3Tl5", "space_group": "Cmcm", "property": "Mössbauer parameters", "of": {"nucleus": "155Gd"}, "method": {"name": "r²SCAN", "program": "dft", "known_error": "In our tests its isomer shifts missed 17 measured ones by 0.02 mm/s on average, of a range of 0.7."}, "notes": ["The parameters are for atoms at rest. Velocities are for the γ ray of 86.5 keV. The coupling is eQVzz, for the ground level's tabulated quadrupole moment Q of +1270 mb (Stone, IAEA, INDC(NDS)-0833, 2021). A site's number counts its element's sites in the structure's order.", "The isomer shift is against a source in SmPd₃, from the density at the nucleus by a straight line that is fitted to the measured shifts of 17 sites. Thirteen of those sites are in closely related silicides, and none is in an oxide. In our tests on three metals, Vzz was 0.4 to 1.6 times the measured one.", "Spin–orbit coupling is left out, which can move the gradients at and beside Gd and Tl. In our tests it moved some heavy elements' by next to nothing, and Bi's in Bi₂Se₃ by over half.", "The gradients are those of the magnetic state, whose order, uneven filling of the orbitals or slight distortion can give a site a gradient or an asymmetry that the structure's symmetry forbids.", "Where the asymmetry is near 1, the signs and Vzz's axis say little.", "The remaining notes are on the crystal's structure and ground state.", "r²SCAN can choose the wrong magnetic order in a metal."], "values": {"sites": {"Gd1": {"isomer_shift_mm_per_s": 0.52, "quadrupole_coupling_mm_per_s": -0.79, "Vzz_1e21_V_per_m2": -1.78, "asymmetry": 0.83, "Vzz_axis": "along a"}, "Gd2": {"isomer_shift_mm_per_s": 0.59, "quadrupole_coupling_mm_per_s": -1.5, "Vzz_1e21_V_per_m2": -3.4, "asymmetry": 0.69, "Vzz_axis": "along a"}}, "mean_isomer_shift_mm_per_s": 0.57}, "structure": {"cell": {"a": 10.13, "b": 8.196, "c": 10.483}, "sites": [["Gd", "4c", 0, 0.1181, 0.25], ["Gd", "8e", 0.2937, 0, 0], ["Tl", "4c", 0, 0.5031, 0.25], ["Tl", "8f", 0, 0.1967, 0.5412], ["Tl", "8g", 0.2184, 0.7885, 0.25]], "relaxed_in": "r²SCAN", "starting_structure": "a calculated one from the Open Quantum Materials Database"}, "ground_state": {"method": "r²SCAN", "program": "dft", "energy_above_hull_meV_per_atom": 0, "magnetic_order": "antiferromagnetic"}, "notes_on_the_results": {"notes": ["No hyperfine field is given, since in our tests at Eu and Gd its contact part was 3 to 8 times the whole measured field."]}, "run_times": {"this_property": ["r²SCAN single point with electric field gradients, 2 runs (32 atoms, spin-polarised): 2.4 min (72 k-points) and 3.5 min (120 k-points) on 16 vCPUs (AMD EPYC)."]}}